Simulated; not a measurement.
{"formula": "Co2InGa", "space_group": "P4/mmm", "property": "electric field gradients and quadrupole couplings", "method": {"name": "r²SCAN", "program": "dft", "known_error": "In our tests on 74 crystals, none a known magnet or with a U, 83 quadrupole couplings lay typically 10% from the measured ones, but small ones can be far off, and in four salts with nearly degenerate d orbitals Fe's Mössbauer splittings were mostly 1.6 to 3 times too large."}, "notes": ["The gradients are for atoms at rest. Vzz is the tensor's principal value of largest size. A coupling is the size of eQVzz/h, for the isotope's tabulated quadrupole moment Q (Stone, IAEA, INDC(NDS)-0833, 2021).", "Spin–orbit coupling is left out, which can move the gradients at and beside In. In our tests it moved some heavy elements' by next to nothing, and Bi's in Bi₂Se₃ by over half.", "The gradients are those of the magnetic state, whose order, uneven filling of the orbitals or slight distortion can give a site a gradient or an asymmetry that the structure's symmetry forbids. Where it makes a site's atoms differ, the largest is given. An NQR line leaves out the hyperfine field of that order, which would split it.", "The remaining notes are on the crystal's structure and ground state.", "r²SCAN puts the magnetic metals Cr, Fe and Co too low in energy beside many of their compounds, so one that has been made can seem unstable, most of all where that element is among its competing phases.", "r²SCAN can give a metal moments that are too large, or that the real one lacks, and can choose the wrong order."], "caution": "Some of these results are doubtful; see the notes after them.", "values": {"sites": {"Co": {"Vzz_1e21_V_per_m2": -1.87, "asymmetry": 0.87, "isotope": "59Co", "quadrupole_coupling_size_MHz": 19.0, "highest_NQR_line_MHz": 3.74}, "In": {"Vzz_1e21_V_per_m2": -0.64, "asymmetry": 0.47, "isotope": "115In", "quadrupole_coupling_size_MHz": 11.9, "highest_NQR_line_MHz": 1.95}, "Ga": {"Vzz_1e21_V_per_m2": -1.29, "asymmetry": 0.02, "Vzz_axis": "at right angles to c", "isotope": "69Ga", "quadrupole_coupling_size_MHz": 5.33, "highest_NQR_line_MHz": 2.66}}}, "structure": {"cell": {"a": 2.983, "c": 6.074}, "sites": [["Co", "2g", 0, 0, 0.2788], ["In", "1c", 0.5, 0.5, 0], ["Ga", "1d", 0.5, 0.5, 0.5]], "relaxed_in": "r²SCAN", "starting_structure": "a calculated one from the Alexandria database"}, "ground_state": {"method": "r²SCAN", "program": "dft", "energy_above_hull_meV_per_atom": 121, "magnetic_order": "antiferromagnetic"}, "notes_on_the_results": {"notes": ["By Löwdin's projections, Ga's p orbital along the axis of Vzz holds 0.85 electrons, and the two across it 0.82 each on average. These counts move charge from anions to cations, so they compare only between sites with like neighbours, and to about 0.03 electron. In our tests an imbalance of under 0.2 electron followed the gradient poorly.", "At Co and In, a coarser mesh of k-points may change the gradient by up to a quarter, or by 0.04 × 10²¹ V/m² where it is small.", "Where the asymmetry is near 1, Vzz's sign and axis say little.", "The remaining notes are on the crystal's structure and ground state.", "In its magnetic order, a distortion strains the crystal by up to 2.0%, which is averaged out in the structure that is given."]}, "run_times": {"this_property": ["r²SCAN single point with electric field gradients, 2 runs (8 atoms, spin-polarised): 82 s (1,792 k-points) and 1.7 min (3,600 k-points) on 16 vCPUs.", "r²SCAN single point (8 atoms, 2,048 k-points, spin-polarised): 60 s on 16 vCPUs (AMD EPYC).", "Together these used 65 vCPU-minutes."]}}